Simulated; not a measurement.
{"formula": "Ca4ZnIn", "space_group": "C2/c", "property": "orbital make-up of the electronic states", "method": {"name": "r²SCAN, with Löwdin's projections of the states", "program": "our DFT code", "known_error": "In our tests on 61 crystals, our DFT code and VASP agreed within 0.05 eV on a centre and 1 point on a share nine times in ten, but another choice of orbitals often changes a share by 10 to 60% of itself, and typically moves a centre by 0.1 eV, or by 0.3 for an early metal's d and 0.7 for a metal's p."}, "notes": ["Our DFT code projects the states on free atoms' orbitals, made orthogonal by Löwdin's method, and our own script averages over energy, so counts and shares are approximate.", "A shell's centre is the mean energy of the middle 80% of its filled states, over all its element's atoms, and its marks are the means around their 10% and 90% points. Its count includes its share of the bonds, so a formally empty shell has one too.", "In our tests against measurement (in arXiv:1505.05245 and arXiv:2007.11150), r²SCAN put the d states of Zn and Cd 1.6 to 3.2 eV too high.", "Energies are from the Fermi level, and states are counted down to −17 eV. A shell may have gaps between its marks, so its centre is a mean and needn't be a level. Weight in a distant band can pull a mark far out, and the centre too.", "Densities of states are of both spins, and are converged to about 5%, except beside narrow peaks and in dips. Those at the Fermi level are averaged over about 0.1 eV, so beside a steep edge they take in its tail.", "The rest of the states lies in shells that aren't named, such as most elements' outer s, or in no orbital, as between the atoms. Most metals' empty p shells aren't projected on, so their neighbours' counts and shares take in part of that weight.", "The empty d shell of Ca is projected on for the shares, and not for the counts.", "The d shell of Ca is wide enough to take in part of the neighbours' states, so its weight at the Fermi level can be too high.", "These states are calculated without spin–orbit coupling, which would split In 5p."], "values": {"filled_shells": {"Zn 3d": {"electrons_per_atom": 10.0, "centre_eV": -7.17, "lower_mark_eV": -7.3, "upper_mark_eV": -7.0}, "In 5s": {"electrons_per_atom": 1.7, "centre_eV": -5.17, "lower_mark_eV": -5.9, "upper_mark_eV": -2.7}, "In 5p": {"electrons_per_atom": 3.8, "centre_eV": -1.13, "lower_mark_eV": -2.4, "upper_mark_eV": -0.3}}, "states_at_the_fermi_level_per_eV_per_atom": 0.53, "mean_states_per_eV_per_atom_in_ranges_from_the_fermi_level": {"−1.5 to 0 eV": 0.65, "−0.3 to 0 eV": 0.67, "0 to 0.3 eV": 0.57, "0 to 1.5 eV": 0.89}, "shares_at_the_fermi_level_percent": {"Ca 3d": 52, "In 5p": 17, "the rest": 30}, "states_at_the_fermi_level_per_eV_per_atom_of_its_element": {"Ca 3d": 0.42, "Zn 3d": 0.005, "In 5s": 0.013, "In 5p": 0.53}}, "structure": {"cell": {"a": 9.436, "b": 14.392, "c": 5.942, "beta": 109.52}, "sites": [["Ca", "8f", 0.1192, 0.1749, 0.0633], ["Ca", "8f", 0.1949, 0.4269, 0.346], ["Zn", "4e", 0, 0.0011, 0.25], ["In", "4e", 0, 0.6328, 0.25]], "relaxed_in": "r²SCAN", "starting_structure": "a calculated one from the Alexandria database"}, "ground_state": {"method": "r²SCAN", "program": "our DFT code", "energy_above_hull_meV_per_atom": 60, "magnetic_order": "none"}, "notes_on_the_results": {"notes": ["Within 1.5 eV of the Fermi level the density of states, per eV and atom and averaged over about 0.1 eV, is highest (1.28) at +1.40 eV. Within 1.5 eV of the Fermi level it is lowest (0.45) at the lower end of that range."]}, "run_times": {"this_property": ["Our DFT code, r²SCAN single point with density of states, 2 runs (12 atoms, 175 k-points, 972-point k-mesh for the density of states): 59 to 69 s each on 16 vCPUs (AMD EPYC).", "Of these, the runs added for the analysis of the shells (methods run: r²SCAN) used 16 vCPU-minutes.", "Of these, the runs added for the analysis of the Fermi level (methods run: r²SCAN) used 18 vCPU-minutes.", "A calculation may also rest on runs that weren't added for it."]}}